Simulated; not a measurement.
{"formula": "Ti4Ni2Ga5", "space_group": "P2/m", "property": "Bader charges", "method": {"name": "r²SCAN, with Bader's analysis of the density", "program": "our DFT code", "known_error": "In our tests on over 100 crystals, our DFT code's and VASP's mean charges of an element differed by 0.01 e in the median, and by about 0.3 e at most, in perchlorates, where our DFT code's match a calculation with all the electrons."}, "notes": ["Sites are numbered by element in the order of the structure's list, and are given only where an element's atoms differ by 0.05 e or more.", "A Bader charge is not an oxidation state: in a salt it's usually smaller, and in an alloy it also counts how the atoms share the space.", "Our own script averages the atoms' charges, and gives any maximum of the density on a bond between two like atoms of a non-metal or metalloid to those atoms.", "Electrons between the atoms, as in an electride, count as an atom's unless the density has a maximum there."], "caution": "The crystal's structure or ground state is in some doubt; see the notes after the results.", "values": {"mean_charges_e": {"Ti": 1.24, "Ni": -1.05, "Ga": -0.58}, "charges_of_unlike_sites_e": {"Ti1": 1.27, "Ti2": 1.22}, "mean_basin_volumes_Å3": {"Ti": 10.8, "Ni": 14.9, "Ga": 17.9}}, "structure": {"cell": {"a": 6.639, "b": 2.887, "c": 8.522, "beta": 94.5}, "sites": [["Ti", "2m", 0.2542, 0, 0.5557], ["Ti", "2m", 0.3297, 0, 0.1262], ["Ni", "2n", 0.4324, 0.5, 0.3617], ["Ga", "1b", 0, 0.5, 0], ["Ga", "2n", 0.0547, 0.5, 0.3116], ["Ga", "2n", 0.32, 0.5, 0.8425]], "relaxed_in": "r²SCAN", "starting_structure": "a calculated one from the Alexandria database"}, "ground_state": {"method": "r²SCAN", "program": "our DFT code", "energy_above_hull_meV_per_atom": 60, "magnetic_order": "antiferromagnetic"}, "notes_on_the_results": {"notes": ["The remaining notes are on the crystal's structure and ground state.", "Only some starts reach its moments, and DFT often gives such a metal moments that the real one lacks, so this one's may not be real."]}, "run_times": {"this_property": ["Our DFT code, r²SCAN single point with Bader charges (22 atoms, 270 k-points, spin-polarised): 67 s on 16 vCPUs (AMD EPYC)."]}}